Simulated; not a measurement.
{"formula": "Pd8AsS2", "space_group": "C2/m", "property": "electric field gradients and quadrupole couplings", "method": {"name": "r²SCAN", "program": "dft", "known_error": "In our tests on 74 crystals, 83 quadrupole couplings of various elements lay typically 10% from the measured ones, and within 25% four times in five, though small ones can be far off."}, "notes": ["The gradients are for atoms at rest. Vzz is the tensor's principal value of largest size. A coupling is the size of eQVzz/h, for the isotope's tabulated quadrupole moment Q (Stone, IAEA, INDC(NDS)-0833, 2021). A site's number counts its element's sites in the structure's order."], "caution": "Some of these results are doubtful; see the notes after them.", "values": {"sites": {"Pd1": {"Vzz_1e21_V_per_m2": null}, "Pd2": {"Vzz_1e21_V_per_m2": null}, "Pd3": {"Vzz_1e21_V_per_m2": null}, "Pd4": {"Vzz_1e21_V_per_m2": null}, "As": {"Vzz_1e21_V_per_m2": 5.05, "asymmetry": 0.12, "Vzz_axis": "at 89° to its shortest bond (to Pd)", "isotope": "75As", "quadrupole_coupling_size_MHz": 38.0, "highest_NQR_line_MHz": 19.0}, "S": {"Vzz_1e21_V_per_m2": -1.84, "asymmetry": 0.93, "isotope": "33S", "quadrupole_coupling_size_MHz": 3.08, "highest_NQR_line_MHz": 1.75}}}, "structure": {"cell": {"a": 14.327, "b": 4.17, "c": 6.186, "beta": 114.98}, "sites": [["Pd", "4i", 0.089, 0, 0.4615], ["Pd", "4i", 0.1825, 0, 0.9955], ["Pd", "4i", 0.3122, 0, 0.6804], ["Pd", "4i", 0.4608, 0, 0.1763], ["As", "2a", 0, 0, 0], ["S", "4i", 0.3364, 0, 0.3349]], "relaxed_in": "r²SCAN", "starting_structure": "a calculated one from the Alexandria database"}, "ground_state": {"method": "r²SCAN", "program": "dft", "energy_above_hull_meV_per_atom": 110, "magnetic_order": "none"}, "notes_on_the_results": {"notes": ["In 10²¹ V/m², Vzz comes out as −5.99 (asymmetry 0.53) at Pd1, +3.02 (asymmetry 0.76) at Pd2, +4.22 (asymmetry 0.03) at Pd3 and −4.31 (asymmetry 0.10) at Pd4. That isn't given as a value, since it's what is left of large parts that cancel, on which our codes have disagreed.", "By Löwdin's projections, As's p orbital along the axis of Vzz holds 1.13 electrons, and the two across it 1.16 each on average. These counts move charge from anions to cations, so they compare only between sites with like neighbours, and to about 0.03 electron. In our tests an imbalance of under 0.2 electron followed the gradient poorly.", "At S, a coarser mesh of k-points may change the gradient by up to a quarter, or by 0.04 × 10²¹ V/m² where it is small.", "Where the asymmetry is near 1, Vzz's sign and axis say little."]}, "run_times": {"this_property": ["r²SCAN single point with electric field gradients, 2 runs (11 atoms): 13 s (512 k-points) and 43 s (1,125 k-points) on 16 vCPUs (Intel Xeon).", "r²SCAN single point (11 atoms, 512 k-points): 25 s on 16 vCPUs (Intel Xeon).", "Together these used 22 vCPU-minutes."]}}